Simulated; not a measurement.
{"formula": "Fe2H2Br7", "space_group": "P1", "property": "effective masses", "method": {"name": "r²SCAN+U+rVV10 without spin–orbit coupling or phonons, as the bare bands' conductivity masses, averaged over each edge's carriers at 300 K", "program": "The DFT code and BoltzTraP2 26.3.1"}, "notes": ["A carrier's mass is the harmonic mean over directions.", "The distance to the next band is the least at one k-point, among the states within 0.1 eV of the edge.", "The moments are held in their order, which a real crystal may have lost at 300 K. Another order, even of nearly the same energy, can halve or double a heavy mass.", "Values are capped at 50 mₑ. A heavier mass is only rough, and the interpolation's noise can make it far too light.", "These masses can depend strongly on the U, and with the same U two codes differed by a quarter in one of our tests. Real carriers in such a crystal may hop as small polarons, which are left out.", "The remaining notes are on the crystal's structure and ground state.", "In our tests on five chlorides and bromides, the gap in r²SCAN with a U was up to 1.5 eV too narrow.", "r²SCAN+U+rVV10 can choose the wrong magnetic order, or give one to a crystal that really has none.", "With a U, an order of the d orbitals can distort a crystal far more than it really does."], "caution": "Some of these results are doubtful; see the notes after them.", "structure": {"cell": {"a": 6.562, "b": 6.953, "c": 6.982, "alpha": 98.94, "beta": 100.6, "gamma": 102.76}, "sites": [["Fe", "1a", 0, 0, 0], ["Fe", "1a", 0.4421, 0.4786, 0.5058], ["H", "1a", 0.0905, 0.4377, 0.099], ["H", "1a", 0.2282, 0.0012, 0.4002], ["Br", "1a", 0.1211, 0.4397, 0.6003], ["Br", "1a", 0.3116, 0.0103, 0.8854], ["Br", "1a", 0.4133, 0.5906, 0.2001], ["Br", "1a", 0.534, 0.1656, 0.4631], ["Br", "1a", 0.713, 0.717, 0.7595], ["Br", "1a", 0.8619, 0.311, 0.0304], ["Br", "1a", 0.9935, 0.8817, 0.3231]], "relaxed_in": "r²SCAN+U+rVV10 (U = 2.5 eV on Fe)", "starting_structure": "a calculated one from the Alexandria database"}, "values": {"electron_mass_mₑ": 31, "electron_masses_by_direction_mₑ": {"at 5° from c": 14, "at 15° from the normal to the bc plane": 44, "normal to the ac plane": "over 50"}, "electron_density_of_states_mass_mₑ": 11, "effective_density_of_conduction_states_at_300_K_per_cm3": 9.6e+20, "distance_to_the_next_conduction_band_of_its_spin_eV": 0.06, "hole_mass_mₑ": 21, "hole_masses_by_direction_mₑ": {"at 16° from the normal to the ab plane": 9.7, "at 10° from a": 29, "normal to the ac plane": "over 50"}, "hole_density_of_states_mass_mₑ": 9.8, "effective_density_of_valence_states_at_300_K_per_cm3": 7.8e+20, "distance_to_the_next_valence_band_of_its_spin_eV": 0.07}, "ground_state": {"method": "r²SCAN+U+rVV10", "program": "dft", "energy_above_hull_meV_per_atom": 97, "magnetic_order": "antiferromagnetic", "kind_of_order_is_decided_in_this_method": false}, "notes_on_the_results": {"notes": ["Electrons: 13.8 mₑ at 5° from c, 44.3 at 15° from the normal to the bc plane and 710 normal to the ac plane, with a harmonic mean of 31.1. Their density-of-states mass, with all bands and valleys, is 11.3 mₑ. At the edge's own wavevector, the next band of its spin lies 0.09 eV higher. Among the states within 0.1 eV of the edge, that vertical distance falls to about 0.06 eV.", "Holes: 9.70 mₑ at 16° from the normal to the ab plane, 29.1 at 10° from a and 450 normal to the ac plane, with a harmonic mean of 21.5. Their density-of-states mass, with all bands and valleys, is 9.85 mₑ. At the edge's own wavevector, the next band of its spin lies 0.10 eV lower. Among the states within 0.1 eV of the edge, that vertical distance falls to about 0.07 eV.", "The magnetic cell is twice as large as the crystal's primitive cell. That folds the bands, so the next band can be the same one, brought from another wavevector.", "The remaining notes are on the crystal's structure and ground state.", "The crystal's relaxation began in space group C2/m with 11 atoms in the primitive cell, and didn't keep that symmetry.", "The magnetic order is undecided, since the lowest states are too close to rank with confidence.", "The gap depends on the order: in r²SCAN+U+rVV10 and on the same k-points, another state, with a net moment of 1.0 μB per formula unit, has a gap that is 0.07 eV narrower."], "on_the_method": {"known_error": "We have no test on magnets or on crystals of molecules or on bands as narrow as its electrons' and holes', whose masses depend strongly on the functional and the U, and whose real carriers often hop as small polarons."}}, "run_times": {"this_property": ["r²SCAN+U+rVV10 single point with band energies, 4 runs (22 atoms, 72 k-points, spin-polarised): from 2.2 min to 8.4 min (both of those: bands at 320 k-points) on 16 vCPUs, summing to 16 min.", "BoltzTraP2, band interpolation and Boltzmann transport (22 atoms, 20 bands, 155 irreducible k-points): 4 s on 4 vCPUs (AMD EPYC).", "Together these used 4.2 vCPU-hours."]}}